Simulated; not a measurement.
{"formula": "LaCuSnS3", "space_group": "Cmcm", "property": "point defect", "of": {"defect": "La vacancy"}, "method": {"name": "r²SCAN supercell at one k-point, searched from several starting structures in PBEsol, corrected for its size, and set against HSE06's band edges", "program": "VASP 6.6.1, with our DFT code for the band edges and the permittivity, and pydefect 0.10.1 for the correction"}, "notes": ["Charges from +1 to −3 were calculated, in a supercell of 60 atoms whose images lie 10.9 Å apart. There, at one mean-value k-point, away from Γ, VASP relaxed 23 defect structures with PBEsol, and then, with r²SCAN, the best at each charge that the defect held. A relaxation stops, often at its first step in the second functional, once it is predicted to gain under 4 meV more in the first or 8 meV in the second, and that gain is counted. One that runs out of steps may have up to 50 meV left. The size correction (after Kumagai and Oba) uses a static permittivity taken as 36 to over 200 by axis. In our DFT code's perturbation theory with r²SCAN a polar vibration is imaginary, at 78i cm⁻¹, so the crystal has no static permittivity of its own, and that vibration is taken as real and very soft.", "The remaining notes are on the crystal's structure and ground state.", "r²SCAN puts Cu's and Ag's filled d levels too high, so such a compound's gap is typically 0.6 to 1.1 eV too narrow, and can close."], "caution": "Some of these results are doubtful; see the notes after them.", "structure": {"cell": {"a": 3.992, "b": 12.799, "c": 10.909}, "sites": [["La", "4a", 0, 0, 0], ["Cu", "4c", 0, 0.4721, 0.25], ["Sn", "4c", 0, 0.7604, 0.25], ["S", "4c", 0, 0.0769, 0.25], ["S", "8f", 0, 0.3564, 0.0862]], "relaxed_in": "r²SCAN", "starting_structure": "a calculated one from the Open Quantum Materials Database"}, "values": {"stable_charges": null, "transition_levels": null, "formation_energy_with_fermi_level_at_valence_band_top_eV": null, "formation_energy_with_fermi_level_in_mid_gap_eV": null}, "ground_state": {"method": "r²SCAN", "program": "our DFT code", "energy_above_hull_meV_per_atom": 112, "magnetic_order": "none"}, "notes_on_the_results": {"notes": ["By its imaginary polar vibration the perfect crystal would distort at 0 K, and these numbers are for the undistorted form.", "The band edges are HSE06's, by our DFT code, 2.0 eV apart. Aligned by the mean electrostatic potential, HSE06's valence-band top lies 0.46 eV below r²SCAN's, and its conduction-band bottom 0.03 eV above r²SCAN's, whose gap is 1.48 eV with the supercell's settings. These values leave out spin–orbit coupling, which hardly changes the ground state's gap. Unless it is said below, a deep level stays put while those edges move, so its depth changes by that edge's shift.", "The defect's levels aren't settled, since at a charge of 0 the whole cell rearranged. Started from the same rearrangement, the perfect supercell falls by 0.30 eV in PBEsol, so at the search's rough settings the crystal itself isn't stable.", "The study goes on without counting those runs of the defect, so none of the numbers below is settled. That leaves no calculated state at a charge of 0, though one there may be stable. It may lie far lower, so any formation energy below may be far too high, and any charge beyond those that were calculated is a guess. Started from the distortion around one of the defect's states, the perfect supercell falls by 0.59 eV in PBEsol, and each state's energy may hold a gain of that kind. As the Fermi level rises through the gap, the defect's charge goes from 0 to −1, then −2, then −3. (0/−1) isn't settled: at a charge of 0, a state that holds its hole may be missing. (−1/−2) isn't settled: at a charge of −1, a further hole may well be held like the one before it, but this method can't show by how much. (−2/−3) lies 0.12 eV above the valence-band top and 1.84 eV below the conduction-band bottom: its hole traps itself on a single Cu (one with 4 S neighbours), though it is at the point of spreading. That comes from the closed shell's own orbital, counted from the band edge, which avoids the self-interaction that spreads such a carrier. This level moves with that edge, so HSE06's shift is no part of its depth. In our tests a carrier that spreads this far over its neighbours came out 0.2 to 0.3 eV too deep in a cell of the usual size. So this acceptor may really be shallow. It isn't known whether the defect can turn positive.", "At a charge of −3, its 6 nearest S (at first 2.87 to 2.90 Å away) move about 0.05 Å outwards, and its 4 nearest Cu (at first 3.40 Å away) move about 0.05 Å outwards. At a charge of −2 the defect has the trapped hole. 27% of its orbital is on one Cu, with 10% on another Cu and 15% in all on two S nearby. The first Cu's 4 bonds to S, of 2.34 to 2.42 Å, change by between −0.07 and +0.05 Å.", "Formation energy, not settled: −0.67 eV with the Fermi level in mid-gap (2.15 eV or less at the valence-band top and −3.62 eV at the conduction-band bottom), under the conditions of growth that favour the defect most, with a chemical potential, counted from the element at 0 K, of −5.17 eV for La, in equilibrium with elemental Cu, solid SnS from the Materials Project, solid La₃CuSnS₇ from the Materials Project and solid Cu₃SnS₄ from Alexandria. Under the conditions that favour it least, it costs 0.28 eV more. Where the energy is below zero, the defect would form until it had moved the Fermi level. These energies put the crystal 112 meV per atom above its competing phases of other formulas, so it is taken as level with them, which narrows the chemical potentials' range or fixes them.", "At a charge of +1, 0 and −1 at least one starting structure didn't settle, or rearranged the whole cell, and is left out. At a charge of −1 or above, the vacancy's holes can bond the anions around it in many ways. So further starting structures brought those anions together, or moved one towards the empty site. The most promising new structures, if any, were also relaxed in r²SCAN, and count where it finds them clearly lower. A still lower one isn't ruled out. Much of the conduction-band bottom lies on La, whose 4f levels r²SCAN misplaces, so the defect's levels are less sure than usual.", "These further numbers aren't settled. States at a charge of +1 and −1 aren't counted, since this method can't put a further, loosely held hole on the same footing as the trapped first one. A state at a charge of 0 isn't counted, since the whole cell rearranged. If they are counted, then by r²SCAN's own states, at +1, 0, −1, −2 and −3, without the trapped one, (−1/−2) lies 0.16 eV inside the valence band, (+1/0) lies 0.09 eV above the valence-band top, (0/−3) lies 0.30 eV above the valence-band top and the metastable (0/−1) lies 0.81 eV below the conduction-band bottom. A carrier in a wide orbital is counted from its band edge there, and moves with it from r²SCAN to HSE06. The energy of so spread a hole depends on the cell. At its one k-point, the perfect crystal's highest filled level lies 0.19 eV below the valence-band top. A rearranged cell's energy may include the 0.30 eV that the perfect supercell gains too. The distortion that traps the hole costs 0.27 eV, so that its light would peak at 1.57 eV."], "on_the_method": {"known_error": "This sort of defect wasn't checked systematically, but donors' levels deeper than 0.1 eV were 0.4 eV from measured ones on average, and anion vacancies' 0.6 eV; formation energies were 0.5 eV off for Schottky and Frenkel pairs, nearly all in halides, and a like calculation of neutral oxygen vacancies was 0.8 eV off."}}, "run_times": {"this_property": ["Our DFT code, r²SCAN single point, 2 runs (12 atoms): 16 s (48 k-points) and 33 s (180 k-points) on 4 vCPUs (Intel Xeon).", "Our DFT code, HSE06 single point with band energies (12 atoms, 81 k-points, bands at 3 k-points): 9.4 min on 16 vCPUs (Intel Xeon).", "Our DFT code, r²SCAN single point with band energies (12 atoms, 96 k-points, bands at 4 k-points): 18 s on 4 vCPUs (Intel Xeon).", "Our DFT code, r²SCAN DFPT Γ-point phonons, permittivity and Born charges with their ground state (12 atoms, 81 k-points, further k-points of its own for the field's response): 2.6 min on 16 vCPUs (Intel Xeon).", "pydefect, finite-size charge corrections, 34 runs: 2 to 9 s each on 4 vCPUs, summing to 1.8 min.", "Its runs, timed or not, include those on the perfect crystal, and any on an element, but not those behind its hull of competing phases."]}}